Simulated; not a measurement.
{"formula": "C6H12MnO14P2", "space_group": "P-1", "property": "effective masses", "method": {"name": "r²SCAN+U+rVV10 without spin–orbit coupling or phonons, as the bare bands' conductivity masses, averaged over each edge's carriers at 300 K", "program": "The DFT code and BoltzTraP2 26.3.1"}, "notes": ["A carrier's mass is the harmonic mean over directions.", "The distance to the next band is the least at one k-point, among the states within 0.1 eV of the edge.", "A density-of-states mass is that of one band with both spins which would hold as many carriers.", "The moments are held in their order, which a real crystal may have lost at 300 K. Another order, even of nearly the same energy, can halve or double a heavy mass.", "Values are capped at 50 mₑ. A heavier mass is only rough, and the interpolation's noise can make it far too light.", "These masses can depend strongly on the U, and with the same U two codes differed by a quarter in one of our tests. Real carriers in such a crystal may hop as small polarons, which are left out.", "Coordinates of k are in the reciprocal axes of the conventional cell.", "The remaining notes are on the crystal's structure and ground state.", "In our tests on oxides of divalent Mn or Ni, the gap in r²SCAN with a U was mostly too narrow, by up to 1.8 eV.", "r²SCAN+U+rVV10 can choose the wrong magnetic order, or give one to a crystal that really has none."], "caution": "Some of these results are doubtful; see the notes after them.", "values": {"electron_mass_mₑ": 3.7, "electron_masses_by_direction_mₑ": {"at 21° from [1−10]": 1.5, "at 19° from [110]": 6.7, "normal to the ab plane": "over 50"}, "electron_density_of_states_mass_mₑ": 4.6, "effective_density_of_conduction_states_at_300_K_per_cm3": 2.5e+20, "conduction_bottom_at": "zone-boundary point k = (0.5, 0, 0)", "distance_to_the_next_conduction_band_of_its_spin_eV": 0.36, "distance_to_the_conduction_bottom_of_the_other_spin_eV": 0.0, "hole_mass_mₑ": "over 50", "hole_masses_by_direction_mₑ": {"at 8° from the normal to the ac plane": "over 50", "at 4° from a": "over 50", "normal to the ab plane": "over 50"}, "hole_density_of_states_mass_mₑ": 13, "effective_density_of_valence_states_at_300_K_per_cm3": 1.2e+21, "valence_top_at": "Γ", "distance_to_the_next_valence_band_of_its_spin_eV": 0.38, "distance_to_the_valence_top_of_the_other_spin_eV": 1.09}, "structure": {"cell": {"a": 5.222, "b": 5.422, "c": 11.547, "alpha": 83.24, "beta": 87.37, "gamma": 85.91}, "sites": [["Mn", "1a", 0, 0, 0], ["H", "2i", -0.0074, 0.9456, 0.3948], ["H", "2i", 0.2537, 0.0189, 0.2847], ["H", "2i", 0.2404, 0.1786, 0.7821], ["H", "2i", 0.3988, 0.7876, 0.8269], ["H", "2i", 0.4451, 0.1478, 0.8794], ["H", "2i", 0.4898, 0.7134, 0.4881], ["C", "2i", 0.007, 0.6827, 0.6743], ["C", "2i", 0.0874, 0.0814, 0.3352], ["C", "2i", 0.2322, 0.5993, 0.6025], ["P", "2i", 0.2675, 0.4738, 0.138], ["O", "2i", 0.0848, 0.5122, 0.2536], ["O", "2i", 0.1644, 0.2846, 0.0732], ["O", "2i", 0.2853, 0.7373, 0.0817], ["O", "2i", 0.2979, 0.069, 0.8502], ["O", "2i", 0.2969, 0.3757, 0.6017], ["O", "2i", 0.3479, 0.7795, 0.5413], ["O", "2i", 0.4624, 0.6154, 0.8123]], "relaxed_in": "r²SCAN+U+rVV10 (U = 1.7 eV on Mn)", "starting_structure": "a measured one from the Crystallography Open Database"}, "ground_state": {"method": "r²SCAN+U+rVV10", "program": "dft", "energy_above_hull_meV_per_atom": 132, "magnetic_order": "ferromagnetic", "kind_of_order_is_decided_in_this_method": false}, "notes_on_the_results": {"notes": ["Electrons, whose edge lies at the zone-boundary point k = (0.5, 0, 0): 1.51 mₑ at 21° from [1−10], 6.67 at 19° from [110] and 140 normal to the ab plane, with a harmonic mean of 3.66. Their density-of-states mass, that of one band with both spins which would hold as many carriers as all their valleys do, is 4.64 mₑ. At the edge's own wavevector, the next band of its spin lies 0.52 eV higher. Among the states within 0.1 eV of the edge, that vertical distance falls to about 0.36 eV. The other spin's edge lies at about the same level.", "Holes, whose edge lies at Γ: 55 mₑ at 8° from the normal to the ac plane, 140 at 4° from a and 7900 normal to the ab plane, with a harmonic mean of 120. Their density-of-states mass, that of one band with both spins which would hold as many carriers as all their valleys do, is 13.2 mₑ. At the edge's own wavevector, the next band of its spin lies 0.39 eV lower. Among the states within 0.1 eV of the edge, that vertical distance falls to about 0.38 eV. The other spin's edge lies about 1.09 eV lower.", "The remaining notes are on the crystal's structure and ground state.", "Its volume ends 6% smaller than in the measured structure from which it began. The calculation leaves out thermal and zero-point expansion.", "The magnetic order is undecided, since the lowest states are too close to rank with confidence."], "on_the_method": {"known_error": "We have no test on magnets or on bands as narrow as its electrons' and holes', whose masses depend strongly on the functional and the U, and whose real carriers often hop as small polarons."}}, "run_times": {"this_property": ["r²SCAN+U+rVV10 single point with band energies, 5 runs (35 atoms, 128 k-points, spin-polarised): from 36 s (bands at 85 k-points) to 94 s (bands at 320 k-points) on 16 vCPUs (AMD EPYC), summing to 5.6 min.", "BoltzTraP2, band interpolation and Boltzmann transport (35 atoms, 6 bands, 561 irreducible k-points): 7 s on 4 vCPUs (AMD EPYC).", "Together these used 90 vCPU-minutes."]}}